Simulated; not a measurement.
{"formula": "Ba3LaZn4", "space_group": "P4/mmm", "property": "plasma frequency and Fermi velocity", "method": {"name": "r²SCAN", "program": "The DFT code and BoltzTraP2 26.3.1", "known_error": "In our tests on 28 metals, its plasma frequencies missed the measured ones by 13% in the median and were mostly too high, most of all in the magnets Fe and FeSn, at 1.7 and 2.6 times the measured."}, "notes": ["BoltzTraP2 interpolated the bands from 546 irreducible k-points. The sums over the Fermi surface are at 300 K, without spin–orbit coupling. The plasma frequency is Drude's, unscreened. All electrons are taken to have one mean free path λ, which isn't calculated. Correlations that make electrons heavier are left out.", "These are the figures of the magnetic order that is given, and can change much with that order."], "caution": "The crystal's structure or ground state is in some doubt; see the notes after the results.", "values": {"plasma_frequency_eV": 3.77, "rms_fermi_velocity_1e5_m_per_s": 5.31, "resistivity_times_mean_free_path_1e-16_ohm_m2": 19.0, "lowest_plasma_frequency_eV": 2.73, "highest_plasma_frequency_eV": 4.2, "resistivity_times_mean_free_path_along_best_axis_1e-16_ohm_m2": 15.4, "resistivity_times_mean_free_path_along_worst_axis_1e-16_ohm_m2": 35.6, "spin_polarisation_of_current_percent": -8}, "structure": {"cell": {"a": 3.986, "c": 15.989}, "sites": [["Ba", "1a", 0, 0, 0], ["Ba", "2g", 0, 0, 0.2598], ["La", "1b", 0, 0, 0.5], ["Zn", "2h", 0.5, 0.5, 0.1268], ["Zn", "2h", 0.5, 0.5, 0.4015]], "relaxed_in": "r²SCAN", "starting_structure": "a calculated one from the Alexandria database"}, "ground_state": {"method": "r²SCAN", "program": "dft", "energy_above_hull_meV_per_atom": 55, "magnetic_order": "ferromagnetic", "kind_of_order_is_decided_in_this_method": false}, "notes_on_the_results": {"notes": ["The plasma frequency is 4.20 eV in the ab plane and 2.73 along c, with a root mean square of 3.77.", "The resistivity times λ is 15.4 × 10⁻¹⁶ Ω m² in the ab plane and 35.6 along c, with a harmonic mean of 19.0.", "The mean plasma frequency is 2.56 eV for the majority spin and 2.78 eV for the minority spin, which add in squares. In these sums the two spins have 0.30 and 0.32 states per eV and atom, with root-mean-square velocities of 5.15 and 5.45 × 10⁵ m/s. With one relaxation time, the current's spin polarisation is 8%, in favour of the minority spin.", "The remaining notes are on the crystal's structure and ground state.", "The magnetic order is undecided, since a rougher run with opposed spins, which are slight within the atomic spheres, ended near or below parallel spins and wasn't followed up. DFT often gives a metal weak moments that the real one lacks, so this one's may not be real."]}, "run_times": {"this_property": ["r²SCAN single point with band energies, 7 runs (8 atoms, 324 k-points, spin-polarised): from 17 s (bands at 40 k-points) to 40 s (bands at 546 k-points) on 16 vCPUs (AMD EPYC), summing to 3.5 min.", "BoltzTraP2, band interpolation and Boltzmann transport, 4 runs (8 atoms, 18 bands): from 6 s (40 irreducible k-points) to 10 s (546 irreducible k-points) on 4 vCPUs (Intel Xeon), summing to 33 s.", "Together these used 58 vCPU-minutes."]}}